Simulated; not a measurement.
{"formula": "Cs3KPo2O6", "space_group": "P-3m1", "property": "electric field gradients and quadrupole couplings", "method": {"name": "r²SCAN+rVV10", "program": "our DFT code", "known_error": "In our tests on 74 crystals, 83 quadrupole couplings of various elements lay typically 10% from the measured ones, and within 25% four times in five, though small ones can be far off."}, "notes": ["The gradients are for atoms at rest. Vzz is the tensor's principal value of largest size. A coupling is the size of eQVzz/h, for the isotope's tabulated quadrupole moment Q (Stone, IAEA, INDC(NDS)-0833, 2021). A site's number counts its element's sites in the structure's order.", "Spin–orbit coupling is left out, which can move the gradients at and beside Po. In our tests it moved some heavy elements' by next to nothing, and Bi's in Bi₂Se₃ by over half.", "We haven't compared a gradient at Po with measurement, so the known error doesn't cover it.", "The remaining notes are on the crystal's structure and ground state.", "Nearly all the compounds of Po from which the hull is built are copies of like elements' compounds, so a missing competing phase is likelier than usual."], "caution": "The crystal's structure or ground state is in some doubt; see the notes after the results.", "structure": {"cell": {"a": 6.632, "c": 7.8}, "sites": [["Cs", "1a", 0, 0, 0], ["Cs", "2d", "1/3", "2/3", 0.3683], ["K", "1b", 0, 0, 0.5], ["Po", "2d", "1/3", "2/3", 0.8376], ["O", "6i", 0.183, 0.817, 0.7178]], "relaxed_in": "r²SCAN+rVV10", "starting_structure": "a guess, made by putting other elements into another crystal's structure, with its cell estimated from like compounds, by learned potentials and a fit to DFT's volumes"}, "values": {"sites": {"Cs1": {"Vzz_1e21_V_per_m2": -18.4, "asymmetry": 0.0, "isotope": "133Cs", "quadrupole_coupling_size_MHz": 1.53, "highest_NQR_line_MHz": 0.327}, "Cs2": {"Vzz_1e21_V_per_m2": 5.56, "asymmetry": 0.0, "isotope": "133Cs", "quadrupole_coupling_size_MHz": 0.461, "highest_NQR_line_MHz": 0.099}, "K": {"Vzz_1e21_V_per_m2": -1.02, "asymmetry": 0.0, "Vzz_axis": "along c", "isotope": "39K", "quadrupole_coupling_size_MHz": 1.49, "highest_NQR_line_MHz": 0.747}, "Po": {"Vzz_1e21_V_per_m2": -62.1, "asymmetry": 0.0}, "O": {"Vzz_1e21_V_per_m2": 11.7, "asymmetry": 0.15, "isotope": "17O", "quadrupole_coupling_size_MHz": 7.23, "highest_NQR_line_MHz": 2.16}}}, "ground_state": {"method": "r²SCAN+rVV10", "program": "our DFT code", "energy_above_hull_meV_per_atom": 22, "magnetic_order": "none"}, "repeats": [{"of": "a calculation of field gradients", "report": ["Electric field gradients at K, by VASP in r²SCAN+rVV10, for the crystal at rest. Vzz is the tensor's principal value of largest size, in 10²¹ V/m², and η its asymmetry. C_Q is the size of eQVzz/h, for ³⁹K, which has spin 3/2 and Q = +60.3 mb. Every atom is held where it was in our DFT code's calculation of the field gradients.", "K: Vzz = −0.99 along c and η = 0, so ³⁹K has C_Q = 1.45 MHz and its NQR line at 0.723 MHz.", "Vzz at other sites: Cs1 −18.6, Cs2 +5.52, Po −61.0, O +12.0.", "Spin–orbit coupling is left out, which can move the gradients at and beside Po.", "In our tests in r²SCAN, gradients of under 10²¹ V/m² differed between the two codes by 0.09 × 10²¹ or more at one site in ten.", "The number of sites follows from the structure, which the repeat holds, so it isn't checked."]}], "notes_on_the_results": {"notes": ["The remaining notes are on the crystal's structure and ground state.", "Spin–orbit coupling narrows the gap in r²SCAN+rVV10 little, if at all. In our tests on such compounds of Pb, Bi or Po, that gap was typically 20 to 30% narrower than HSE06's, which may itself be too wide."]}, "run_times": {"this_property": ["Our DFT code, r²SCAN+rVV10 single point with electric field gradients (12 atoms, 144 k-points): 27 s on 4 vCPUs (Intel Xeon)."]}}